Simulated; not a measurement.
{"property": "capture of carriers at a defect's level", "host": "β-Ga₂O₃", "formula": "Ga2O3", "space_group": "C2/m", "defect": "C on a site of O next to Cl on a site of O", "symbol": "C_O–Cl_O", "level": "(+2/+1)", "lies_on": "site 1 of O's 3 kinds (3 Ga at a mean 1.91 Å in the crystal) and site 3 of O's 3 kinds (3 Ga at a mean 1.87 Å in the crystal)", "series": ["Capture at the levels of C_O–Cl_O in β-Ga₂O₃", "Capture at the (+2/+1) level of C_O in β-Ga₂O₃, alone and with a neighbouring defect", "Capture at the (+2/+1) level of Cl_O in β-Ga₂O₃, alone and with a neighbouring defect"], "method": "Every value is calculated by DFT, and not measured, in our plane-wave PAW DFT code. Each is under its method's name: the screened hybrid HSE06; DD-r²SCAN, which is r²SCAN with a share of 1/ε∞ = 0.265 of unscreened exact exchange; the middle-range hybrid HISS; or plain r²SCAN, whose gap is too narrow. The cell has 170 sites, on r²SCAN's lattice, with one mean-value k-point and smooth cutoffs centred on 510 eV (HSE06 and HISS) and 540 eV (DD-r²SCAN and r²SCAN). Each charge's start came from a search of many sites, shapes and spins in r²SCAN and HSE06, on an earlier build. HSE06 relaxed those starts. To find two states that a downhill path joins, one charge's structure is then given the other charge and relaxed. Each method relaxed both states at those spins, and followed each along the line through the minima, with closed shells kept unpolarised. Lower electronic states were searched for at both minima's structures, and not at the other points. The points take a looser SCF tolerance than the default, which moved a test's energy by under 0.2 meV. Where the carrier leaves its orbital on the defect, the difference of the two curves is extended as a straight line. Levels have Kumagai and Oba's correction (Phys. Rev. B 89, 195205), and count from that method's own band edges. The ions beyond the cell are added, as a second vibration that a point charge displaces, to the relaxation energies, Huang–Rhys factors, light, barriers and cross-sections. Cross-sections follow Alkauskas, Yan and Van de Walle (Phys. Rev. B 90, 075202), on each method's anharmonic curves. All take HSE06's electron–phonon coupling with the bands within 26 meV of the edge, uncorrected for the cell's charge, and a point charge's Sommerfeld factor at HSE06's harmonic mean mass. That analysis is by our own code. There is no spin–orbit coupling, dispersion term, vibrational entropy or narrowing of the gap by vibrations.", "lab_check": {"result": "This kind missed most of the marks that were set before it was compared with measurements. Only its levels passed. The figures are HSE06's, mostly for Si, Ge and GaN, and no gate oxide or silicon nitride was checked.", "levels": "Passed in HSE06 and DD-r²SCAN, and missed in the other two. 55 of 57 were found, and missed by 0.13 eV on average (10% of the gap), and by up to 0.67. DD-r²SCAN's missed by 0.13, HISS's by 0.18 and r²SCAN's by 0.28. Differences within a host missed by 0.14 eV, which is 90% of their mean size, though those over 0.2 eV had the right sign in 93% of pairs. The only three in oxides (Ga₂O₃ and ZnO) were all about 0.4 eV too shallow (34 to 71% of their depth). HSE06's gaps of GaN and AlN are 8% too narrow, and the other hybrids' 5 to 16% too wide. Oxides' gaps may be further off.", "relaxation_energies": "Missed. 20 were too large by 0.17 eV on average (53% of the measured mean), as an offset and not a factor, and the other hybrids' were larger still. In GaN about 0.07 eV of that comes from how the measured ones are defined. Changes within a host were good to 28%, and those over 0.1 eV had the right sign in 96% of pairs. Ten phonon energies were 37% too low, largely as they leave out the ions beyond the cell.", "light": "Missed. All 16 energies were too low, by 0.45 eV on average (17%; DD-r²SCAN's missed by 12% and HISS's by 11%) and by up to 1.3 in ZnO, though changes over 0.2 eV within a host all had the right sign. Ten widths in GaN were within 11% on average, but their order was unreliable.", "cross_sections": "Missed badly. 30 of 44 got a value. The 16 that release under three times their relaxation energy were off by a median factor of 10, and by up to 10⁵. The other 14 were off by a median factor of about 6,000, and by up to 10¹⁰ or more, nearly all too low, as were all 7 at attractive centres.", "barriers": "Missed. The cross-sections' own had a value for only 11, which missed by 0.02 eV on average, or as much as their size. Of the 16 classical barriers on the curves, 8 were under 0.1 eV, and the rest were 0.12 to 2.3 eV. So a high barrier or a small cross-section here doesn't show that the real capture is slow."}, "known_error": "A random sample, of 69 levels of 25 defects, was repeated in HSE06 in a cell about twice as large, at one k-point. In gaps over 2 eV the levels moved by 0.3% of the gap on average, the relaxation energies by 1.5% of their mean and the barriers by 5% of theirs. In narrower gaps those were 1.3%, 7% and 27%, the last mostly in a few cases. Cross-sections typically moved under twofold, but at worst by over 10⁵ (in Ge). By the later, fuller set of those repeats, about one in nine distances between the minima, and one in seven Huang–Rhys factors, moved by 10% or more. Searching 26 crossings in all coordinates changed their barriers by about 20% of their mean, and lowered 5 by over 0.1 eV. In a small cell, VASP's HSE06 repeated 172 sums of the two relaxation energies to 0.3% of their mean in the wider gaps, and to 0.5% in the narrower. In one more it ended in another electronic state, and was 55% higher. A barrier that rests on an extended curve is rough. Searching 61 defects again, with three times the random moves, found a lower state at 7 of their 183 stable charges (4%).", "definitions": "Q is the mass-weighted distance along the straight line from the higher charge's minimum (x = 0) to the lower's (x = 1). A charge's relaxation energy is its energy at the other's structure above its own minimum. Its phonon energy is from the cell's curvature along Q about that minimum, and its Huang–Rhys factor counts the phonons in its relaxation. A barrier on the curves is the least classical energy at which the two states meet, with the carrier at its band's edge. Tunnelling or a crossing off the line can make a real activation energy far lower, and a repulsive centre's field adds to it. Marcus's is (released − λ)²/4λ, for the mean relaxation energy λ, where the two are within twofold. A capture is inverted if it releases more than the final charge's relaxation energy. Light's energies are vertical ones, between the level and that band's edge. They're given where they lie in the gap and both charges keep the carrier on the defect, and don't show that it glows. A width is at half height, for a Gaussian. It takes one vibration along the line for all those in the cell, and so is narrower than they would give wherever soft and stiff ones both take part. A cross-section is for direct capture by many phonons alone, into one final structure, and is the coefficient over √(3kT/m), with the density-of-states mass. It leaves out capture through excited or hydrogen-like states, other vibrations, Auger capture and light, so a real one can be far larger. The carrier is taken to be in its band, though many oxides trap holes by themselves. A host's atom between the sites, with an empty site beside it, has sometimes just swung aside by about 1 Å, with its bonds whole. A small v is a vacancy.", "notes_with_values_in_HSE06_unless_they_name_another_method": ["In this host HSE06 traps a hole with no defect, about 0.24 eV from its band's edge. So a defect binds one only by as much as its level is deeper than that.", "Some of these results are doubtful; see the notes after them."], "band_gap_eV": {"HSE06": 4.21, "DD-r²SCAN": 5.54, "HISS": 5.39, "r²SCAN": 3.02}, "level_above_valence_band_eV": {"HSE06": 1.67, "DD-r²SCAN": 2.44, "HISS": 2.3, "r²SCAN": 0.88}, "distance_between_the_minima_u½Å": {"HSE06": 2.6, "DD-r²SCAN": 2.68, "HISS": 2.71, "r²SCAN": 2.52}, "longest_move_of_an_atom_Å": {"HSE06": 0.2, "DD-r²SCAN": 0.22, "HISS": 0.22, "r²SCAN": 0.21}, "part_of_each_relaxation_energy_from_ions_beyond_the_cell_eV": 0.3, "states": [{"charge": 2, "net_spin_μB": 1, "structure_in_HSE06": "One C lies 0.85 Å from a 3-fold site of O, with 1 O at 1.43 Å and 3 Ga at 1.91 to 2.26 Å. One Cl lies 0.36 Å from a 3-fold site of O, with 3 Ga at 2.26 to 2.42 Å and 5 O at 2.89 to 2.93 Å. Those two atoms are 3.40 Å apart.", "relaxation_energy_eV": {"HSE06": 1.25, "DD-r²SCAN": 1.39, "HISS": 1.44, "r²SCAN": 1.09}, "phonon_energy_meV": {"HSE06": 35, "DD-r²SCAN": 36, "HISS": 36, "r²SCAN": 34}, "Huang_Rhys_factor": {"HSE06": 31.0, "DD-r²SCAN": 34.0, "HISS": 35.0, "r²SCAN": 27.0}}, {"charge": 1, "net_spin_μB": 0, "structure_in_HSE06": "One C lies 0.71 Å from a 3-fold site of O, with 1 O at 1.56 Å and 3 Ga at 1.89 to 1.98 Å. One Cl lies 0.36 Å from a 3-fold site of O, with 3 Ga at 2.26 to 2.39 Å and 5 O at 2.87 to 2.88 Å. Those two atoms are 3.44 Å apart.", "relaxation_energy_eV": {"HSE06": 1.49, "DD-r²SCAN": 1.63, "HISS": 1.69, "r²SCAN": 1.38}, "phonon_energy_meV": {"HSE06": 41, "DD-r²SCAN": 42, "HISS": 43, "r²SCAN": 40}, "Huang_Rhys_factor": {"HSE06": 33.0, "DD-r²SCAN": 35.0, "HISS": 36.0, "r²SCAN": 31.0}}], "electron_capture": {"reaction": "C_O–Cl_O(+2) + e⁻ → C_O–Cl_O(+1)", "centre": "attractive", "energy_released_eV": {"HSE06": 2.54, "DD-r²SCAN": 3.1, "HISS": 3.09, "r²SCAN": 2.15}, "Marcus's_barrier_eV": {"HSE06": 0.25, "DD-r²SCAN": 0.42, "HISS": 0.37, "r²SCAN": 0.17}, "emitted_light_eV": {"HSE06": 1.06, "DD-r²SCAN": 1.47, "HISS": 1.4, "r²SCAN": 0.77}, "its_width_at_0_K_eV": {"HSE06": 0.62, "DD-r²SCAN": 0.65, "HISS": 0.66, "r²SCAN": 0.6}, "absorbed_light_that_frees_the_carrier_eV": {"HSE06": 3.79, "DD-r²SCAN": 4.49, "HISS": 4.53}, "doubts_on_the_cross_section": "An attractive centre often captures much faster through its hydrogen-like states.", "direct_multiphonon_cross_section_at_300_K_cm²": {"HSE06": 2.1e-17, "DD-r²SCAN": 5.6e-19, "HISS": 1.4e-18, "r²SCAN": 1.4e-16}, "its_range_among_the_hybrids_in_decades": 1.6, "in_HSE06": {"coupling_eV_per_u½Å": 0.0043, "coupling_taken_at": "C_O–Cl_O(+1)", "Sommerfeld_factor_at_300_K": 15.0, "coefficient_at_300_K_cm³_per_s": 4.6e-10, "cross_section_cm²": {"150 K": 1.2e-17, "450 K": 3.8e-17}, "its_activation_energy_near_300_K_eV": 0.04}}, "hole_capture": {"reaction": "C_O–Cl_O(+1) + h⁺ → C_O–Cl_O(+2)", "centre": "repulsive", "energy_released_eV": {"HSE06": 1.67, "DD-r²SCAN": 2.44, "HISS": 2.3, "r²SCAN": 0.88}, "barrier_rests_on_an_extended_curve_in": "DD-r²SCAN", "barrier_on_the_curves_eV": {"HSE06": 0.05, "r²SCAN": 0.01}, "Marcus's_barrier_eV": {"HSE06": 0.02, "DD-r²SCAN": 0.14, "HISS": 0.09, "r²SCAN": 0.03}, "emitted_light_eV": {"HSE06": 0.41, "DD-r²SCAN": 1.05, "HISS": 0.86}, "its_width_at_0_K_eV": {"DD-r²SCAN": 0.56, "HISS": 0.57}, "absorbed_light_that_frees_the_carrier_eV": {"HSE06": 3.15, "DD-r²SCAN": 4.07, "HISS": 3.99, "r²SCAN": 2.25}, "doubts_on_the_cross_section": "A point charge overstates the repulsion of so heavy or weakly screened a carrier.", "direct_multiphonon_cross_section_at_300_K_cm²": {"HSE06": 3.8e-21, "DD-r²SCAN": 1.8e-23, "HISS": 1.6e-22, "r²SCAN": 6.9e-21}, "its_range_among_the_hybrids_in_decades": 2.3, "in_HSE06": {"coupling_eV_per_u½Å": 0.0052, "coupling_taken_at": "C_O–Cl_O(+2)", "Sommerfeld_factor_at_300_K": 1.4e-05, "coefficient_at_300_K_cm³_per_s": 2.3e-14, "cross_section_cm²": {"150 K": 1.1e-22, "450 K": 2.2e-20}, "its_activation_energy_near_300_K_eV": 0.12}}, "agreement_between_methods": {"the_level_lies": {"in the gap's lower half": "HSE06, DD-r²SCAN, HISS and r²SCAN"}, "the_lower_barrier_on_the_curves_is": {"the hole's": "HSE06, HISS and r²SCAN", "neither, within 0.05 eV or both too high": "DD-r²SCAN"}, "the_electron's_capture_is": {"inverted": "HSE06, DD-r²SCAN, HISS and r²SCAN"}, "the_hole's_capture_is": {"inverted": "HSE06, DD-r²SCAN and HISS", "not inverted": "r²SCAN"}, "range_of_λ_among_the_hybrids_as_percent_of_its_mean": 13}, "atoms_in_HSE06": {"orbital_that_takes_the_carrier": "By Löwdin's projections at x = 0.5 and one k-point, which can make like atoms differ, it has 49% on C1 (mostly p), 9% on Ga3 (mostly p), 5% on O3 (mostly p), 5% on O1 (mostly p) and 5% on O2 (mostly p), and 2% on the half of the atoms that is furthest from the defect.", "bonds_and_near_distances_that_change_most_Å_from_+2_to_+1": ["Ga3–C1 2.265 → 1.976", "Ga3–O3 2.104 → 2.254", "Ga3–O2 2.107 → 2.241", "O1–C1 1.432 → 1.562", "Ga6–O1 2.407 → 2.319", "Ga7–O3 2.106 → 2.025"], "columns": "atom | place at x = 0, in Å from the defect's middle | move to x = 1, in Å | moments at x = 0 and 1, in μB | Bader charges likewise", "nearest_atoms": ["C1 | 0.77 0.76 1.31 | 0.15 0.01 -0.13 | 0.49 0.00 | -0.39 -0.79", "Cl1 | -0.77 -0.76 -1.31 | -0.04 -0.02 -0.04 | 0.01 0.00 | -0.63 -0.64", "O1 | 0.60 0.81 2.73 | 0.00 -0.01 -0.03 | 0.09 0.00 | -1.24 -1.20", "Ga1 | 0.11 -0.95 0.77 | 0.00 0.08 -0.06 | 0.04 0.00 | 1.74 1.70", "Ga2 | -0.04 2.27 0.27 | 0.01 -0.05 -0.01 | 0.04 0.00 | 1.83 1.79", "Ga3 | 2.98 0.75 0.82 | -0.12 0.01 -0.02 | 0.10 0.00 | 1.96 1.87", "Ga4 | -0.13 0.91 -2.89 | 0.01 0.00 0.00 | 0.00 0.00 | 2.02 2.01", "Ga5 | -0.12 -2.45 -2.92 | 0.00 0.00 -0.01 | 0.00 0.00 | 2.02 2.02", "O2 | 2.75 2.31 2.21 | 0.02 0.13 0.06 | 0.04 0.00 | -1.32 -1.34", "O3 | 2.75 -0.81 2.21 | 0.01 -0.14 0.06 | 0.05 0.00 | -1.33 -1.34", "Ga6 | -1.80 0.77 2.90 | 0.08 0.00 -0.03 | 0.01 0.00 | 2.02 2.03", "Ga7 | 2.91 -2.36 0.79 | -0.01 0.01 0.03 | 0.00 0.00 | 2.06 2.06"]}, "curves_in_HSE06": {"columns": "x | Q in u½Å | the cell's energy in eV above its own minimum, of C_O–Cl_O(+2) | of C_O–Cl_O(+1). Brackets mark a point that the curve leaves out, as one charge's electrons are changing their state there or before it, and a dash one that wasn't obtained.", "points": ["-1.59 | -4.15 | 2.599 | –", "-1.18 | -3.06 | 1.404 | (4.608)", "-0.78 | -2.02 | 0.605 | (3.421)", "-0.38 | -0.99 | 0.143 | 2.185", "0.00 | 0.00 | 0.000 | 1.189", "0.25 | 0.65 | 0.061 | 0.685", "0.50 | 1.30 | 0.242 | 0.313", "0.75 | 1.95 | 0.541 | 0.081", "1.00 | 2.60 | 0.955 | 0.000", "1.33 | 3.47 | 1.678 | 0.155", "1.65 | 4.29 | (2.512) | 0.622", "1.95 | 5.08 | – | 1.428", "2.25 | 5.86 | – | 2.637"]}, "host_crystal": {"primitive_cell_Å": ["0.0000 3.0398 0.0000", "-1.3888 0.0000 5.6410", "6.1283 -1.5199 0.0022"], "supercell_matrix": [[-2, -2, -1], [-4, 1, 0], [1, -1, -2]], "nearest_image_Å": 12.6, "means_over_directions_in_r²SCAN": {"optical_permittivity": 3.78, "static_permittivity": 11.0, "mean_longitudinal_optical_phonon_meV": 80}, "masses_of_one_band_and_valley_in_HSE06": {"electron": {"density_of_states": 0.27, "harmonic_mean": 0.27}, "hole": {"density_of_states": 3.7, "harmonic_mean": 3.6}}}, "notes_on_the_results": {"notes_with_values_in_HSE06_unless_they_name_another_method": ["C_O–Cl_O(+2) is never the lowest charge (a negative U), by at least 0.36 eV: +5 and +1 are equal at 2.00 eV from the valence band's edge, though their lowest states and its own aren't all on one kind of site.", "This C_O–Cl_O(+1) lies 0.02 eV above the lowest that was found at that charge. The level between the two charges' lowest states is at 1.65 eV from the valence band's edge.", "In the search for starts this pair at +2 lay above its separated parts at every Fermi level, so there it isn't bound, and would last only while they can't move."]}, "run_times": ["HSE06 relaxation and search for lower electronic states in our DFT code, 3 runs (170 atoms): 22 to 31 s each on one H100.", "HSE06 in our DFT code: both charges' relaxations, the points of both curves, and the searches for lower electronic states (170 atoms): 194 s on one H100.", "HSE06 relaxation of the perfect supercell, and band edges in the primitive cell, in our DFT code (170 atoms): 19 s on one H200.", "HSE06 electron–phonon couplings with the band edges in our DFT code (170 atoms): 173 s on one H100.", "DD-r²SCAN in our DFT code: both charges' relaxations, the points of both curves, and the searches for lower electronic states (170 atoms): 266 s on one H100.", "DD-r²SCAN relaxation of the perfect supercell, and band edges in the primitive cell, in our DFT code (170 atoms): 17 s on one H200.", "HISS in our DFT code: both charges' relaxations, the points of both curves, and the searches for lower electronic states (170 atoms): 255 s on one H100.", "HISS relaxation of the perfect supercell, and band edges in the primitive cell, in our DFT code (170 atoms): 51 s on one H200.", "r²SCAN in our DFT code: both charges' relaxations, the points of both curves, and the searches for lower electronic states (170 atoms): 979 s on 32 vCPUs (AMD EPYC 9755).", "r²SCAN relaxation of the perfect supercell, and band edges in the primitive cell, in our DFT code (170 atoms): 20 s on 32 vCPUs (AMD EPYC)."]}